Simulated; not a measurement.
{"formula": "YRe4B4", "space_group": "P4_2/nmc", "property": "electric field gradients and quadrupole couplings", "method": {"name": "r²SCAN", "program": "dft", "known_error": "In our tests on 74 crystals, 83 quadrupole couplings of various elements lay typically 10% from the measured ones, and within 25% four times in five, though small ones can be far off."}, "notes": ["The gradients are for atoms at rest. Vzz is the tensor's principal value of largest size. A coupling is the size of eQVzz/h, for the isotope's tabulated quadrupole moment Q (Stone, IAEA, INDC(NDS)-0833, 2021). The gradients are calculated with harder PAW data than usual, which can change the gradients at elements other than Re by about a tenth.", "Spin–orbit coupling is left out, which can move the gradients at and beside Re. In our tests it moved some heavy elements' by next to nothing, and Bi's in Bi₂Se₃ by over half."], "caution": "Some of these results are doubtful; see the notes after them.", "structure": {"origin_choice": 2, "cell": {"a": 5.327, "c": 7.694}, "sites": [["Y", "2a", 0.75, 0.25, 0.75], ["Re", "8g", 0.25, 0.5002, 0.61], ["B", "8g", 0.25, 0.0798, 0.8917]], "relaxed_in": "r²SCAN", "starting_structure": "a calculated one from the Materials Project"}, "values": {"sites": {"Y": {"Vzz_1e21_V_per_m2": -3.7, "asymmetry": 0.0}, "Re": {"Vzz_1e21_V_per_m2": -16.5, "asymmetry": 0.57, "Vzz_axis": "at 53° to its shortest bond (to B)", "isotope": "187Re", "quadrupole_coupling_size_MHz": 775, "highest_NQR_line_MHz": 220}, "B": {"Vzz_1e21_V_per_m2": 0.4, "asymmetry": 0.83, "isotope": "11B", "quadrupole_coupling_size_MHz": 0.39, "highest_NQR_line_MHz": 0.216}}}, "ground_state": {"method": "r²SCAN", "program": "dft", "energy_above_hull_meV_per_atom": 238, "magnetic_order": "none"}, "notes_on_the_results": {"notes": ["By Löwdin's projections, Re's d orbitals hold 5.91 electrons, and dxy + dx²−y² − (dxz + dyz)/2 − dz² is +0.11, with z along the axis of Vzz. These counts move charge from anions to cations, so they compare only between sites with like neighbours, and to about 0.03 electron. A positive imbalance makes Vzz more positive, but uneven p orbitals, which aren't counted, often outweigh it.", "At Y and B, a coarser mesh of k-points may change the gradient by up to a quarter, or by 0.04 × 10²¹ V/m² where it is small.", "Where the asymmetry is near 1, Vzz's sign and axis say little."]}, "run_times": {"this_property": ["r²SCAN single point with electric field gradients (18 atoms, 864 k-points, 800 eV cutoff): 33 s on 16 vCPUs (AMD EPYC).", "r²SCAN single point with electric field gradients (18 atoms, 392 k-points, 800 eV cutoff): 58 s on 4 vCPUs (AMD EPYC).", "r²SCAN single point (18 atoms, 392 k-points): 28 s on 4 vCPUs (AMD EPYC).", "Together these used 15 vCPU-minutes."]}}